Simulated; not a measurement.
{"subject": "Diffusion of one Sb adatom on monolayer MoS₂", "series": ["Adatoms on monolayer MoS₂, in which the adatom changes", "Sb adatoms on free-standing monolayers, in which the monolayer changes"], "substrate": "The cell has Mo₁₆S₃₂ and one adatom, in 12.69 × 12.69 Å at 60°, and is 18.6 Å high. The sheet is free-standing, with no atom held, and its unstrained r²SCAN+rVV10 lattice constant is 3.172 Å. The clean slab was relaxed in each semilocal method, also from one random shake, which found nothing lower by over 0.02 eV.", "method": {"r²SCAN+rVV10": "Plane-wave PAW in the DFT code, with a cutoff of 450 eV (the middle of a smooth one), 2 × 2 k-points centred on Γ, Gaussian smearing of 0.01 eV extrapolated to zero, and a dipole correction. Spin is collinear, with a free moment. Each site and saddle is converged to 0.03 eV/Å on DFT's own forces, and each saddle's DFT curvature along its path is negative or nearly zero, unless a doubt says otherwise. Forces had an SCF tolerance of 1e-6 eV an atom, which is looser than the default. Each energy had the default, and the program's search for lower electronic states.", "rev-vdW-DF2": "Converged in the same way at its own lattice constant (-0.1%), with a cutoff of 420 eV. r²SCAN+rVV10's points didn't give its barriers, so it had a search of its own, from those paths.", "PBEsol": "Converged in the same way at its own lattice constant (-1.0%), with a cutoff of 420 eV. r²SCAN+rVV10's points didn't give its barriers, so it had a search of its own, from those paths.", "HSE06+D3(BJ)": "Single points on r²SCAN+rVV10's structures, at 420 eV, with the search for lower electronic states. D3 has its published weights, under which its coefficients can jump along a path, so the barriers are HSE06's without it. Only each route's highest saddle was repeated.", "search": "The learned potential PET-MAD-S v1.6.0, corrected to this case's 104 r²SCAN+rVV10 points, proposed the structures. From 6 unlike places it found 2 sites and traced 1 path between sites. Exchange with the surface's atoms isn't covered. Every energy here is DFT's, but which sites a saddle joins, and the stability of each point in other directions, rest on that corrected potential.", "left_out": "The energies have no zero-point or thermal part, and no spin–orbit coupling. The cell is neutral, and the surface has no defects but those named."}, "known_errors": ["Against 87 measured barriers on flat faces, mostly of metals, r²SCAN+rVV10's median error is 26% (0.08 eV), more often too high than too low, which misses our mark of 20%. Between cases that share an adatom or a substrate and differ by over 0.1 eV, it has the right order in 169 of 186 pairs, with a mean error of 47% of the mean difference. The measurements have errors too, and those of different laboratories sometimes differ severalfold. Only 9 of them aren't on metals (Ge(001), Si(001), TiO2(110), graphene), and there the median error is 31% (0.09 eV), or 26% in PBEsol.", "Against 26 measured adsorption energies of metal atoms, nearly all on metals, r²SCAN+rVV10's median error is 26% (0.53 eV; always guessing the measured median gives 15%), and it binds too strongly in 21. That misses our mark of 10%.", "A harder search from other starts, begun on another potential, was made for 10 random cases of this sort. It changed 1 of 8 barriers by over 0.03 eV (+0.03 eV), and 1 more had a value in only one of the searches. Rearranged structures are only met by chance, and it met one over 0.1 eV below the usual search's lowest in none of those cases. In one its lowest site was 0.4 eV (15%) higher.", "In 5 random cases on sheets, a wider cell changed barriers by a mean of 0.01 eV (2% of their mean size) and at most 0.02 eV, and adsorption energies by a mean of 0.03 eV (1% of their mean size) and at most 0.08 eV. In 1 case the larger cell gave no barrier."], "meanings": "An adsorption energy is from the clean slab and the free atom, and is negative where the atom binds. A barrier for hopping is the highest saddle on the lowest route that was found from the adatom's lowest site to a copy of it, less that site's energy. A structure counts as rearranged, and not as a site, if an atom of the slab has left its place, or if the adatom lies over 2 Å below where it would touch the slab from above (by covalent radii).", "doubts": ["Some of these results are doubtful; see the notes after them."], "energies_eV": {"barrier for hopping, in the easiest direction": {"rev-vdW-DF2": 0.176, "PBEsol": 0.236}, "adsorption energy": {"r²SCAN+rVV10": -0.278, "rev-vdW-DF2": -0.496, "PBEsol": -0.471, "HSE06+D3(BJ)": -0.486}}, "not_found": ["r²SCAN+rVV10 has no barrier for hopping in the easiest direction, as it didn't converge on a saddle at the top of the path."], "agreement_between_methods": ["The barrier for hopping spans 0.060 eV among these 2 methods, or 29% of their mean size.", "The adsorption energy spans 0.218 eV among these 4 methods, or 50% of their mean size.", "They agree on the sign of each energy that more than one of them gives."], "rates_per_second": {"about": "At 25, 100, 250 and 400 °C, for crossing one copy of that saddle from the site that its barrier counts from, by transition-state theory with no tunnelling or recrossing. The prefactors haven't been checked against measurements, and an error of 0.1 eV in a barrier changes a rate 49-fold at 25 °C and 5.6-fold at 400 °C.", "hopping, in the easiest direction": {"prefactor": "6.2e12, 7.8e12, 1.1e13, 1.4e13 (assumed to be kT/h, so these rates may be tenfold off or more)", "rev-vdW-DF2": "6.6e9, 3.3e10, 2.2e11, 6.7e11", "PBEsol": "6.4e8, 5.0e9, 5.8e10, 2.4e11", "fastest_over_slowest": "10, 6.5, 3.8, 2.8"}}, "sites_and_saddles_in_r²SCAN+rVV10": {"lowest site": {"place": "the site above S", "nearest_neighbours_A": "1 S at 2.39", "height_over_the_clean_slab's_outermost_atom_A": 2.38, "most_displaced_atom_of_the_slab": "Mo, by 0.04 Å", "adatom's_Bader_charge_e": 0.29, "adatom's_Hirshfeld_moment_muB": 0.86, "cell's_moment_muB": 1.0, "highest_filled_and_lowest_empty_level_at_the_sampled_k_points_from_the_vacuum_eV": {"r²SCAN+rVV10": [-4.85, -4.39], "HSE06+D3(BJ)": [-4.97, -4.14]}, "atoms_around_the_adatom_A": "Sb 0.00 0.00 0.00; S -0.10 0.06 -2.39; S 1.50 -2.70 -2.37; S 3.09 0.05 -2.37; S 1.49 2.80 -2.38; S -1.68 -2.69 -2.38; S -1.67 2.80 -2.38; S -3.26 0.05 -2.38"}, "other site 1": {"energy_over_the_lowest_site_eV": 0.007, "place": "a hexagon's centre", "nearest_neighbours_A": "1 S at 3.46, 2 S at 3.47", "height_over_the_clean_slab's_outermost_atom_A": 2.94, "most_displaced_atom_of_the_slab": "Mo, by 0.01 Å", "adatom's_Bader_charge_e": 0.12, "adatom's_Hirshfeld_moment_muB": 2.61, "cell's_moment_muB": 3.0, "highest_filled_and_lowest_empty_level_at_the_sampled_k_points_from_the_vacuum_eV": {"r²SCAN+rVV10": [-5.47, -4.12]}, "atoms_around_the_adatom_A": "Sb 0.00 0.00 0.00; S -1.59 -0.91 -2.94; S 1.59 -0.91 -2.94; S 0.00 1.84 -2.94; S 0.00 -3.66 -2.94; S -3.17 1.84 -2.94; S 3.18 1.84 -2.94"}}, "in_the_other_searches": {"rev-vdW-DF2": {"lowest site": {"place": "the site above S", "nearest_neighbours_A": "1 S at 2.41", "size_of_the_adatom's_moment_muB": 0.83}, "saddle of the easiest hop": {"place": "0.4 Å from the site above Mo", "nearest_neighbours_A": "1 S at 3.33, 1 S at 3.35, 1 S at 3.67", "size_of_the_adatom's_moment_muB": 2.53}}, "PBEsol": {"lowest site": {"place": "the site above S", "nearest_neighbours_A": "1 S at 2.38", "size_of_the_adatom's_moment_muB": 0.81}, "saddle of the easiest hop": {"place": "0.5 Å from the site above Mo", "nearest_neighbours_A": "2 S at 3.14, 1 S at 3.52", "size_of_the_adatom's_moment_muB": 2.38}}}, "clean_surface": {"band_edges_on_a_Γ_centred_3x3_mesh_from_the_vacuum_eV": {"r²SCAN+rVV10": [-6.16, -4.39], "HSE06+D3(BJ)": [-6.38, -4.23]}, "the_same_at_the_k_points_of_the_adatom's_runs,_which_can_miss_the_edges": {"r²SCAN+rVV10": [-6.16, -4.21], "HSE06+D3(BJ)": [-6.42, -4.01]}}, "free_atom": {"moment_muB": {"r²SCAN+rVV10": 3.0, "rev-vdW-DF2": 3.0, "PBEsol": 3.0, "HSE06+D3(BJ)": 3.0}}, "notes_on_the_results": {"doubts": ["The search in rev-vdW-DF2 and PBEsol ended with a site or path that DFT hadn't converged and that might change a barrier.", "In rev-vdW-DF2 and PBEsol the routes are those of an earlier round of the search. The last round's corrected potential lost one of them, or put its site or top at a point that DFT hadn't converged, within 0.1 eV.", "In rev-vdW-DF2 and PBEsol the spin differs between a site and its saddle. The barrier assumes that it changes freely, and a crossing of the two states elsewhere on the path could lie higher."]}, "run_times": ["r²SCAN+rVV10 scan of a sheet's lattice constant in the DFT code (3 atoms): 13 s on 8 vCPUs (AMD EPYC).", "r²SCAN+rVV10 relaxation of a clean slab (48 atoms): 111 s on 16 vCPUs (AMD EPYC).", "search for sites and paths on the learned potential PET-MAD-S v1.6.0 (49 atoms): 67 s on 8 vCPUs (AMD EPYC).", "r²SCAN+rVV10 single points that steer the search in the DFT code, 5 runs (49 atoms): 42 to 452 s each on 16 vCPUs (AMD EPYC, AMD EPYC 9755, Intel Xeon).", "search for sites and paths on the learned potential PET-MAD-S v1.6.0, corrected to the DFT points so far, 31 runs (49 atoms): 60 to 490 s each on 8 vCPUs (AMD EPYC, Intel Xeon).", "r²SCAN+rVV10 points that settle a minimum, and its search for lower states, in the DFT code, 5 runs (49 atoms): 235 to 1,668 s each on 16 vCPUs (AMD EPYC, Intel Xeon, Intel Xeon 6975P-C).", "r²SCAN+rVV10 points that settle a saddle, and its search for lower states, in the DFT code, 5 runs (49 atoms): 269 to 794 s each on 16 vCPUs (AMD EPYC, AMD EPYC 9755, Intel Xeon, Intel Xeon 6975P-C).", "r²SCAN+rVV10 single point of a clean slab, with the search for lower states, in the DFT code (48 atoms): 105 s on 16 vCPUs (AMD EPYC).", "r²SCAN+rVV10 states of a free atom in the DFT code (1 atoms): 40 s on 8 vCPUs (AMD EPYC).", "r²SCAN+rVV10 single point of a clean slab, for its band edges, in the DFT code (48 atoms): 6 s on one H200.", "rev-vdW-DF2 scan of a sheet's lattice constant in the DFT code (3 atoms): 16 s on 8 vCPUs (AMD EPYC).", "rev-vdW-DF2 relaxation of a clean slab, 2 runs (48 atoms): 12 to 43 s each on 16 vCPUs (AMD EPYC).", "rev-vdW-DF2 single point of a clean slab, with the search for lower states, in the DFT code (48 atoms): 37 s on 16 vCPUs (AMD EPYC).", "rev-vdW-DF2 states of a free atom in the DFT code (1 atoms): 35 s on 8 vCPUs (Intel Xeon).", "rev-vdW-DF2 points that settle a minimum, and its search for lower states, in the DFT code, 3 runs (49 atoms): 182 to 1,065 s each on 16 vCPUs (AMD EPYC, AMD EPYC 9755, Intel Xeon).", "rev-vdW-DF2 single points that steer the search in the DFT code, 7 runs (49 atoms): 52 to 479 s each on 16 vCPUs (AMD EPYC, AMD EPYC 9755, Intel Xeon).", "rev-vdW-DF2 points that settle a saddle, and its search for lower states, in the DFT code, 13 runs (49 atoms): 84 to 1,366 s each on 16 vCPUs (AMD EPYC, AMD EPYC 9755, Intel Xeon).", "search for sites and paths on the learned potential PET-OMat-S v1.0.0, corrected to the DFT points so far, 7 runs (49 atoms): 90 to 208 s each on 8 vCPUs (AMD EPYC).", "rev-vdW-DF2 points that settle a saddle, and its search for lower states, in the DFT code, 2 runs (49 atoms): 51 to 53 s each on one H100.", "PBEsol scan of a sheet's lattice constant in the DFT code (3 atoms): 12 s on 8 vCPUs (AMD EPYC).", "PBEsol relaxation of a clean slab, 2 runs (48 atoms): 7 to 41 s each on 16 vCPUs (AMD EPYC).", "PBEsol single point of a clean slab, with the search for lower states, in the DFT code (48 atoms): 29 s on 16 vCPUs (AMD EPYC).", "PBEsol states of a free atom in the DFT code (1 atoms): 12 s on 8 vCPUs (AMD EPYC).", "PBEsol points that settle a minimum, and its search for lower states, in the DFT code, 2 runs (49 atoms): 167 to 1,265 s each on 16 vCPUs (AMD EPYC, Intel Xeon).", "PBEsol single points that steer the search in the DFT code, 4 runs (49 atoms): 27 to 76 s each on 16 vCPUs (AMD EPYC 9755, Intel Xeon, Intel Xeon 6975P-C).", "PBEsol points that settle a saddle, and its search for lower states, in the DFT code, 12 runs (49 atoms): 90 to 1,029 s each on 16 vCPUs (AMD EPYC, AMD EPYC 9755, Intel Xeon, Intel Xeon 6975P-C).", "HSE06+D3(BJ) single point of a clean slab, with the search for lower states, in the DFT code (48 atoms): 26 s on one H100.", "HSE06+D3(BJ) states of a free atom in the DFT code (1 atoms): 36 s on 8 vCPUs (Intel Xeon).", "HSE06+D3(BJ) single point of a clean slab, for its band edges, in the DFT code (48 atoms): 9 s on one H100.", "HSE06+D3(BJ) single points, with the search for lower states, in the DFT code (49 atoms): 46 s on one H100.", "r²SCAN+rVV10 single points that steer the search in the DFT code (49 atoms): 11 s on one H100.", "r²SCAN+rVV10 points that settle a saddle, and its search for lower states, in the DFT code, 5 runs (49 atoms): 33 to 81 s each on one H100."]}